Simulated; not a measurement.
{"formula": "Ag2TeSeS2", "space_group": "Cc", "property": "effective masses", "method": {"name": "r²SCAN+rVV10 without spin–orbit coupling or phonons, as the bare bands' conductivity masses, averaged over each edge's carriers at 300 K", "program": "The DFT code and BoltzTraP2 26.3.1", "known_error": "In our tests against HSE06 with spin–orbit coupling, r²SCAN's mean masses were 8% off for the electrons of 12 semiconductors and 13% off for the holes of nine, which were mostly too light."}, "notes": ["A carrier's mass is the harmonic mean over directions.", "The distance to the next band is the least at one k-point, among the states within 0.1 eV of the edge.", "Spin–orbit coupling on its heavy atoms can change the masses markedly.", "Coordinates of k are in the reciprocal axes of the conventional cell.", "The remaining notes are on the crystal's structure and ground state.", "r²SCAN+rVV10 puts Cu's and Ag's filled d levels too high, so such a compound's gap is typically 0.6 to 1.1 eV too narrow, and can close."], "caution": "Some of these results are doubtful; see the notes after them.", "values": {"electron_mass_mₑ": 0.61, "electron_masses_by_direction_mₑ": {"at 10° from [10−1]": 1.1, "across that direction": 0.5}, "electron_density_of_states_mass_mₑ": 0.86, "effective_density_of_conduction_states_at_300_K_per_cm3": 2e+19, "conduction_bottom_at": "Γ", "distance_to_the_next_conduction_band_eV": 0.15, "hole_mass_mₑ": 1.3, "hole_masses_by_direction_mₑ": {"along b": 0.77, "at 2° from [101]": 1.6, "at 8° from [10−1]": 2.9}, "hole_density_of_states_mass_mₑ": 2.8, "effective_density_of_valence_states_at_300_K_per_cm3": 1.1e+20, "valence_top_at": "Γ", "distance_to_the_next_valence_band_eV": 0.07}, "structure": {"cell": {"a": 6.914, "b": 11.698, "c": 7.615, "beta": 113.77}, "sites": [["Ag", "4a", 0, 0.0663, 0], ["Ag", "4a", 0.0066, 0.2803, 0.4953], ["Te", "4a", 0.0223, 0.4003, 0.9991], ["Se", "4a", 0.2694, 0.116, 0.6681], ["S", "4a", 0.2272, 0.2358, 0.1386], ["S", "4a", 0.2601, 0.4576, 0.698]], "relaxed_in": "r²SCAN+rVV10", "starting_structure": "a calculated one from the Open Quantum Materials Database"}, "ground_state": {"method": "r²SCAN+rVV10", "program": "dft", "energy_above_hull_meV_per_atom": 4, "magnetic_order": "none"}, "notes_on_the_results": {"notes": ["With spin–orbit coupling the conduction bottom is at a point near k = (0.13, 1, −0.08), so the electrons' masses may differ from these.", "With spin–orbit coupling the valence top is at a point near k = (0.17, 0, −0.21), so the holes' masses may differ from these."]}, "run_times": {"this_property": ["r²SCAN+rVV10 single point with band energies, 6 runs (12 atoms, 32 k-points): from 13 s (bands at 63 k-points) to 46 s (bands at 320 k-points) on 16 vCPUs (AMD EPYC), summing to 3.3 min.", "r²SCAN+rVV10 single point with band energies (12 atoms, 32 k-points, bands at 1 k-point): 15 s on 4 vCPUs (AMD EPYC).", "BoltzTraP2, band interpolation and Boltzmann transport (12 atoms, 6 bands, 715 irreducible k-points): 44 s on 4 vCPUs (AMD EPYC).", "Together these used 56 vCPU-minutes."]}}